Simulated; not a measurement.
{"formula": "Zr3O", "space_group": "R-3c", "property": "surface energy and work function", "of": {"face": "(1 0 -1 0)", "termination": "Zr3O, with Zr3O at 1.63 Å beneath it as cut"}, "method": {"name": "r²SCAN on a slab", "program": "dft", "known_error": "In our r²SCAN tests, work functions were 0.2 eV too low on average and up to 0.7 (37 faces of 16 crystals), and five elements' mean surface energies within 21% of measurement; compounds' are untested."}, "notes": ["The surface stress is rough: in our test on one face of a metal, it went from 0.8 to 1.9 N/m with the mesh and the thickness.", "The cut breaks 40.9 Zr–Zr (3.20 to 3.35 Å) and 9.1 Zr–O (2.27 Å) bonds per nm², for the two new faces together.", "The slab is bare and stoichiometric. A learned potential (PET-OMat) chose its cut and starting positions, from which r²SCAN relaxed it. A reconstruction may have been missed, and no other thickness was tried."], "structure": {"cell": {"a": 5.656, "c": 15.581}, "sites": [["Zr", "18e", 0.3419, 0, 0.25], ["O", "6b", 0, 0, 0]], "relaxed_in": "r²SCAN", "starting_structure": "a measured one from the Crystallography Open Database", "slab": {"atoms": 56, "thickness_A": 11.4, "surface_cell": {"a": 5.66, "b": 15.58, "gamma": 90.0}}}, "values": {"surface_energy_J_per_m2": 1.94, "work_function_eV": 3.08, "tensile_surface_stress_averaged_over_directions_N_per_m": 1.7, "outer_atoms_move_out_from_slab_middle_A": {"Zr": {"least": -0.21, "greatest": -0.07}, "O": -0.09}}, "ground_state": {"method": "r²SCAN", "program": "dft", "energy_above_hull_meV_per_atom": 0, "magnetic_order": "none"}, "run_times": {"this_property": ["The learned potential PET-OMat, screening and relaxations of candidate slabs, 3 runs (at most 112 atoms): from 38 s (1 face) to 2.5 min (13 faces) on 16 vCPUs (Intel Xeon), summing to 4.0 min.", "r²SCAN relaxation in a fixed cell, 5 runs (cell with vacuum): from 1.9 min (24 atoms, 49 k-points, 5 steps) to 15 min (80 atoms, 12 k-points, 7 steps) on 16 vCPUs (AMD EPYC), summing to 49 min.", "r²SCAN single point, 9 runs: from 17 s (24 atoms, 100 k-points, cell with vacuum) to 7.5 min (80 atoms, 30 k-points, cell with vacuum) on 16 vCPUs (AMD EPYC), summing to 19 min.", "r²SCAN single point (8 atoms, 1,300 k-points): 36 s on 4 vCPUs (AMD EPYC).", "Together these used 19 vCPU-hours.", "These runs were for 5 cuts of its faces together."]}}